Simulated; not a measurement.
{"property": "capture of carriers at a defect's level", "host": "α-Al₂O₃", "formula": "Al2O3", "space_group": "R-3c", "defect": "Sb on a site of Al", "symbol": "Sb_Al", "level": "(+2/+1)", "series": ["Capture at the levels of Sb_Al in α-Al₂O₃", "Capture at the (+2/+1) level of Sb_Al in α-Al₂O₃, alone and with a neighbouring defect", "Capture at the (+2/+1) level of defects on a site of Al in α-Al₂O₃", "Capture at the (+2/+1) level of Sb on a cation's site, in several hosts"], "method": "Every value is calculated by DFT, and not measured, in our plane-wave PAW DFT code. Each is under its method's name: the screened hybrid HSE06; DD-r²SCAN, which is r²SCAN with a share of 1/ε∞ = 0.322 of unscreened exact exchange; the middle-range hybrid HISS; or plain r²SCAN, whose gap is too narrow. The cell has 190 sites, on r²SCAN's lattice, with one mean-value k-point and smooth cutoffs centred on 510 eV (HSE06 and HISS) and 540 eV (DD-r²SCAN and r²SCAN). Each charge's start came from a search of many sites, shapes and spins in r²SCAN and HSE06. HSE06 relaxed those starts. To find two states that a downhill path joins, one charge's structure is then given the other charge and relaxed. Each method relaxed both states at those spins, and followed each along the line through the minima, with closed shells kept unpolarised. Lower electronic states were searched for at both minima's structures, and not at the other points. The points take a looser SCF tolerance than the default, which moved a test's energy by under 0.2 meV. Where the carrier leaves its orbital on the defect, the difference of the two curves is extended as a straight line. Levels have Kumagai and Oba's correction (Phys. Rev. B 89, 195205), and count from that method's own band edges. The ions beyond the cell are added, as a second vibration that a point charge displaces, to the relaxation energies, Huang–Rhys factors, light, barriers and cross-sections. Cross-sections follow Alkauskas, Yan and Van de Walle (Phys. Rev. B 90, 075202), on each method's anharmonic curves. All take HSE06's electron–phonon coupling with the bands within 26 meV of the edge, uncorrected for the cell's charge, and a point charge's Sommerfeld factor at HSE06's harmonic mean mass. That analysis is by our own code. There is no spin–orbit coupling, dispersion term, vibrational entropy or narrowing of the gap by vibrations.", "lab_check": {"result": "This kind missed most of the marks that were set before it was compared with measurements. Only its levels passed. The figures are HSE06's, mostly for Si, Ge and GaN, and no gate oxide or silicon nitride was checked.", "levels": "Passed in HSE06 and DD-r²SCAN, and missed in the other two. 55 of 57 were found, and missed by 0.13 eV on average (10% of the gap), and by up to 0.67. DD-r²SCAN's missed by 0.13, HISS's by 0.18 and r²SCAN's by 0.28. Differences within a host missed by 0.14 eV, which is 90% of their mean size, though those over 0.2 eV had the right sign in 93% of pairs. The only three in oxides (Ga₂O₃ and ZnO) were all about 0.4 eV too shallow (34 to 71% of their depth). HSE06's gaps of GaN and AlN are 8% too narrow, and the other hybrids' 5 to 16% too wide. Oxides' gaps may be further off.", "relaxation_energies": "Missed. 20 were too large by 0.17 eV on average (53% of the measured mean), as an offset and not a factor, and the other hybrids' were larger still. In GaN about 0.07 eV of that comes from how the measured ones are defined. Changes within a host were good to 28%, and those over 0.1 eV had the right sign in 96% of pairs. Ten phonon energies were 37% too low, largely as they leave out the ions beyond the cell.", "light": "Missed. All 16 energies were too low, by 0.45 eV on average (17%; DD-r²SCAN's missed by 12% and HISS's by 11%) and by up to 1.3 in ZnO, though changes over 0.2 eV within a host all had the right sign. Ten widths in GaN were within 11% on average, but their order was unreliable.", "cross_sections": "Missed badly. 30 of 44 got a value. The 16 that release under three times their relaxation energy were off by a median factor of 10, and by up to 10⁵. The other 14 were off by a median factor of about 6,000, and by up to 10¹⁰ or more, nearly all too low, as were all 7 at attractive centres.", "barriers": "Missed. The cross-sections' own had a value for only 11, which missed by 0.02 eV on average, or as much as their size. Of the 16 classical barriers on the curves, 8 were under 0.1 eV, and the rest were 0.12 to 2.3 eV. So a high barrier or a small cross-section here doesn't show that the real capture is slow."}, "known_error": "A random sample, of 69 levels of 25 defects, was repeated in HSE06 in a cell about twice as large, at one k-point. In gaps over 2 eV the levels moved by 0.3% of the gap on average, the relaxation energies by 1.5% of their mean and the barriers by 5% of theirs. In narrower gaps those were 1.3%, 7% and 27%, the last mostly in a few cases. Cross-sections typically moved under twofold, but at worst by over 10⁵ (in Ge). By the later, fuller set of those repeats, about one in nine distances between the minima, and one in seven Huang–Rhys factors, moved by 10% or more. Searching 26 crossings in all coordinates changed their barriers by about 20% of their mean, and lowered 5 by over 0.1 eV. In a small cell, VASP's HSE06 repeated 172 sums of the two relaxation energies to 0.3% of their mean in the wider gaps, and to 0.5% in the narrower. In one more it ended in another electronic state, and was 55% higher. A barrier that rests on an extended curve is rough. Searching 47 defects again, with three times the random moves, found a state that was over 0.1 eV lower at 5 of their 154 stable charges (3%), all in oxides.", "definitions": "Q is the mass-weighted distance along the straight line from the higher charge's minimum (x = 0) to the lower's (x = 1). A charge's relaxation energy is its energy at the other's structure above its own minimum. Its phonon energy is from the cell's curvature along Q about that minimum, and its Huang–Rhys factor counts the phonons in its relaxation. A barrier on the curves is the least classical energy at which the two states meet, with the carrier at its band's edge. Tunnelling or a crossing off the line can make a real activation energy far lower, and a repulsive centre's field adds to it. Marcus's is (released − λ)²/4λ, for the mean relaxation energy λ, where the two are within twofold. A capture is inverted if it releases more than the final charge's relaxation energy. Light's energies are vertical ones, between the level and that band's edge. They're given where they lie in the gap and both charges keep the carrier on the defect, and don't show that it glows. A width is at half height, for a Gaussian. It takes one vibration along the line for all those in the cell, and so is narrower than they would give wherever soft and stiff ones both take part. A cross-section is for direct capture by many phonons alone, into one final structure, and is the coefficient over √(3kT/m), with the density-of-states mass. It leaves out capture through excited or hydrogen-like states, other vibrations, Auger capture and light, so a real one can be far larger. The carrier is taken to be in its band, though many oxides trap holes by themselves. A host's atom between the sites, with an empty site beside it, has sometimes just swung aside by about 1 Å, with its bonds whole. A small v is a vacancy.", "notes_with_values_in_HSE06_unless_they_name_another_method": ["Some of these results are doubtful; see the notes after them."], "band_gap_eV": {"HSE06": 8.11, "DD-r²SCAN": 10.15, "HISS": 9.45, "r²SCAN": 7.15}, "level_above_valence_band_eV": {"HSE06": 4.36, "DD-r²SCAN": 5.58, "HISS": 5.22, "r²SCAN": 3.5}, "distance_between_the_minima_u½Å": {"HSE06": 2.27, "DD-r²SCAN": 2.32, "HISS": 2.3, "r²SCAN": 2.31}, "longest_move_of_an_atom_Å": {"HSE06": 0.19, "DD-r²SCAN": 0.2, "HISS": 0.2, "r²SCAN": 0.19}, "part_of_each_relaxation_energy_from_ions_beyond_the_cell_eV": 0.39, "states": [{"charge": 2, "net_spin_μB": 0, "structure_in_HSE06": "One Sb lies on a 6-fold site of Al, with 6 O at 1.92 to 1.99 Å.", "relaxation_energy_eV": {"HSE06": 1.85, "DD-r²SCAN": 2.04, "HISS": 2.05, "r²SCAN": 1.78}, "phonon_energy_meV": {"HSE06": 51, "DD-r²SCAN": 52, "HISS": 53, "r²SCAN": 49}, "Huang_Rhys_factor": {"HSE06": 32.0, "DD-r²SCAN": 35.0, "HISS": 35.0, "r²SCAN": 32.0}}, {"charge": 1, "net_spin_μB": 1, "structure_in_HSE06": "One Sb lies on a 6-fold site of Al, with 6 O at 2.03 to 2.10 Å.", "relaxation_energy_eV": {"HSE06": 1.97, "DD-r²SCAN": 2.18, "HISS": 2.18, "r²SCAN": 1.93}, "phonon_energy_meV": {"HSE06": 50, "DD-r²SCAN": 53, "HISS": 53, "r²SCAN": 49}, "Huang_Rhys_factor": {"HSE06": 35.0, "DD-r²SCAN": 37.0, "HISS": 37.0, "r²SCAN": 35.0}}], "electron_capture": {"reaction": "Sb_Al(+2) + e⁻ → Sb_Al(+1)", "centre": "attractive", "energy_released_eV": {"HSE06": 3.75, "DD-r²SCAN": 4.57, "HISS": 4.22, "r²SCAN": 3.65}, "barrier_rests_on_an_extended_curve_in": "HSE06, DD-r²SCAN, HISS and r²SCAN", "Marcus's_barrier_eV": {"HSE06": 0.45, "DD-r²SCAN": 0.71, "HISS": 0.53, "r²SCAN": 0.44}, "emitted_light_eV": {"HSE06": 1.78, "DD-r²SCAN": 2.39, "HISS": 2.05, "r²SCAN": 1.72}, "its_width_at_0_K_eV": {"HSE06": 0.81, "DD-r²SCAN": 0.85, "HISS": 0.86, "r²SCAN": 0.79}, "absorbed_light_that_frees_the_carrier_eV": {"HSE06": 5.6, "DD-r²SCAN": 6.61, "HISS": 6.27, "r²SCAN": 5.43}, "doubts_on_the_cross_section": "An attractive centre often captures much faster through its hydrogen-like states.", "direct_multiphonon_cross_section_at_300_K_cm²": {"HSE06": 2.9e-16, "DD-r²SCAN": 1.2e-18, "HISS": 5.9e-17, "r²SCAN": 3.8e-16}, "its_range_among_the_hybrids_in_decades": 2.4, "in_HSE06": {"coupling_eV_per_u½Å": 0.19, "coupling_taken_at": "Sb_Al(+1)", "Sommerfeld_factor_at_300_K": 20.0, "coefficient_at_300_K_cm³_per_s": 5.4e-09, "cross_section_cm²": {"150 K": 2.1e-16, "450 K": 6.8e-16}, "its_activation_energy_near_300_K_eV": 0.04}}, "hole_capture": {"reaction": "Sb_Al(+1) + h⁺ → Sb_Al(+2)", "centre": "repulsive", "energy_released_eV": {"HSE06": 4.36, "DD-r²SCAN": 5.58, "HISS": 5.22, "r²SCAN": 3.5}, "Marcus's_barrier_eV": {"HSE06": 0.79, "DD-r²SCAN": 1.43, "HISS": 1.14, "r²SCAN": 0.37}, "emitted_light_eV": {"HSE06": 2.51, "DD-r²SCAN": 3.54, "HISS": 3.17, "r²SCAN": 1.72}, "its_width_at_0_K_eV": {"HSE06": 0.76, "DD-r²SCAN": 0.8, "HISS": 0.81, "r²SCAN": 0.73}, "absorbed_light_that_frees_the_carrier_eV": {"HSE06": 6.33, "DD-r²SCAN": 7.76, "HISS": 7.4, "r²SCAN": 5.43}, "direct_multiphonon_cross_section_at_300_K_cm²": {"HSE06": "under 1e-24", "DD-r²SCAN": "under 1e-24", "HISS": "under 1e-24", "r²SCAN": 3.2e-22}, "in_HSE06": {"coupling_eV_per_u½Å": 0.022, "coupling_taken_at": "Sb_Al(+2)", "Sommerfeld_factor_at_300_K": 0.0013}}, "agreement_between_methods": {"the_level_lies": {"in the gap's upper half": "HSE06, DD-r²SCAN and HISS", "in the gap's lower half": "r²SCAN"}, "the_lower_barrier_on_the_curves_is": {"the electron's": "HSE06, DD-r²SCAN, HISS and r²SCAN"}, "the_electron's_capture_is": {"inverted": "HSE06, DD-r²SCAN, HISS and r²SCAN"}, "the_hole's_capture_is": {"inverted": "HSE06, DD-r²SCAN, HISS and r²SCAN"}, "range_of_λ_among_the_hybrids_as_percent_of_its_mean": 10}, "atoms_in_HSE06": {"orbital_that_takes_the_carrier": "By Löwdin's projections at x = 0.5 and one k-point, which can make like atoms differ, it has 42% on Sb1 (mostly s), 12% on O3 (mostly p), 12% on O2 (mostly p) and 12% on O1 (mostly p), and 1% on the half of the atoms that is furthest from the defect.", "bonds_and_near_distances_that_change_most_Å_from_+2_to_+1": ["O2–Sb1 1.920 → 2.034", "O1–Sb1 1.920 → 2.034", "O3–Sb1 1.920 → 2.034", "O4–Sb1 1.994 → 2.105", "O6–Sb1 1.994 → 2.105", "O5–Sb1 1.994 → 2.105"], "columns": "atom | place at x = 0, in Å from the defect's middle | move to x = 1, in Å | moments at x = 0 and 1, in μB | Bader charges likewise", "nearest_atoms": ["Sb1 | 0.00 0.00 0.00 | 0.00 0.00 0.14 | 0.00 0.32 | 3.13 2.54", "O1 | -0.78 1.52 0.86 | -0.08 0.17 -0.01 | 0.00 0.15 | -1.53 -1.57", "O2 | -0.93 -1.44 0.86 | -0.11 -0.15 -0.01 | 0.00 0.15 | -1.53 -1.57", "O3 | 1.71 -0.08 0.86 | 0.19 -0.02 -0.01 | 0.00 0.15 | -1.53 -1.57", "O4 | 0.78 -1.26 -1.33 | 0.01 -0.01 -0.01 | 0.00 0.04 | -1.57 -1.60", "O5 | -1.48 -0.04 -1.33 | -0.01 0.00 -0.01 | 0.00 0.04 | -1.57 -1.60", "O6 | 0.71 1.30 -1.33 | 0.00 0.01 -0.01 | 0.00 0.04 | -1.57 -1.60"]}, "curves_in_HSE06": {"columns": "x | Q in u½Å | the cell's energy in eV above its own minimum, of Sb_Al(+2) | of Sb_Al(+1). Brackets mark a point that the curve leaves out, as one charge's electrons are changing their state there or before it, and a dash one that wasn't obtained.", "points": ["-1.24 | -2.81 | 2.607 | –", "-0.92 | -2.08 | 1.406 | –", "-0.61 | -1.38 | 0.608 | (3.706)", "-0.30 | -0.68 | 0.147 | 2.595", "0.00 | 0.00 | 0.000 | 1.575", "0.25 | 0.57 | 0.097 | 0.893", "0.50 | 1.13 | 0.380 | 0.397", "0.75 | 1.70 | 0.838 | 0.099", "1.00 | 2.27 | 1.455 | 0.000", "1.30 | 2.94 | 2.373 | 0.136", "1.63 | 3.69 | 3.590 | 0.591", "1.97 | 4.47 | 5.054 | 1.386", "2.35 | 5.33 | 6.804 | 2.579"]}, "host_crystal": {"primitive_cell_Å": ["-4.7596 0.0000 0.0000", "2.3798 -4.1219 0.0000", "-2.3798 1.3740 4.3321"], "supercell_matrix": [[-2, -3, -1], [0, 2, -1], [3, 0, -1]], "nearest_image_Å": 12.7, "means_over_directions_in_r²SCAN": {"optical_permittivity": 3.1, "static_permittivity": 10.1, "mean_longitudinal_optical_phonon_meV": 108}, "masses_of_one_band_and_valley_in_HSE06": {"electron": {"density_of_states": 0.38, "harmonic_mean": 0.38}, "hole": {"density_of_states": 2.1, "harmonic_mean": 0.9}}}, "notes_on_the_results": {"notes_with_values_in_HSE06_unless_they_name_another_method": ["Sb_Al(+1) is never the lowest charge (a negative U), by at least 0.15 eV: +2 and 0 are equal at 4.21 eV from the valence band's edge."]}, "run_times": ["HSE06 relaxation and search for lower electronic states in our DFT code, 3 runs (190 atoms): 17 to 22 s each on one H200.", "HSE06 in our DFT code: both charges' relaxations, the points of both curves, and the searches for lower electronic states (190 atoms): 130 s on one H200.", "HSE06 relaxation of the perfect supercell, and band edges in the primitive cell, in our DFT code (190 atoms): 22 s on one H200.", "HSE06 electron–phonon couplings with the band edges in our DFT code (190 atoms): 101 s on one H200.", "DD-r²SCAN in our DFT code: both charges' relaxations, the points of both curves, and the searches for lower electronic states (190 atoms): 164 s on one H200.", "DD-r²SCAN relaxation of the perfect supercell, and band edges in the primitive cell, in our DFT code (190 atoms): 14 s on one H200.", "HISS in our DFT code: both charges' relaxations, the points of both curves, and the searches for lower electronic states (190 atoms): 182 s on one H200.", "HISS relaxation of the perfect supercell, and band edges in the primitive cell, in our DFT code (190 atoms): 28 s on one H200.", "r²SCAN in our DFT code: both charges' relaxations, the points of both curves, and the searches for lower electronic states (190 atoms): 485 s on 32 vCPUs (AMD EPYC).", "r²SCAN relaxation of the perfect supercell, and band edges in the primitive cell, in our DFT code (190 atoms): 12 s on 32 vCPUs (AMD EPYC)."]}